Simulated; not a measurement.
{"formula": "Bi4V2O11", "space_group": "Cm", "property": "relaxed structure and formation energy", "method": {"name": "r²SCAN", "program": "dft", "known_error": "On oxides and halides in our tests, it missed measured formation enthalpies by 0.07 eV per atom and volumes by 1% on average. Its competing phases and elements may have used one too. Put on one zero, their energies agreed within 0.13 meV per atom in nine of ten, but about one magnetic run in fifty ended in another state."}, "notes": ["DFT took every step of the relaxation. No distortion of lower symmetry was looked for, except any that an order of spins or orbitals brings, so the crystal may be unstable against one.", "The values with spin–orbit coupling rest on a further run, with no atom moved. All the others leave it out. In our tests on four compounds of Pb, formation energies lay 0.12 eV per atom below measured enthalpies on average without the coupling, and 0.03 below with it.", "The hull is built from a list of measured and predicted phases of these elements, in the same method. Most of those were relaxed by a learned potential and then loosely by DFT, which in a few left the potential's cell as it was.", "In our tests the cohesive energies of 22 transition metals missed by 0.4 eV per atom on average, and a compound carries its elements' errors in proportion.", "Without spin–orbit coupling, which lowers free atoms of Tl, Pb, Bi and Po, the cohesive energy is too high.", "A label such as Bi1 counts that element's sites, in the structure's order.", "The formation energy is relative to rhombohedral Bi, bcc V and O₂ molecules.", "With spin–orbit coupling a gap in r²SCAN is usually too narrow, so it needn't be nearer the real one than the gap without."], "caution": "Some of these results are doubtful; see the notes after them.", "values": {"formation_energy_eV_per_atom": -1.869, "energy_above_hull_meV_per_atom": 17, "cohesive_energy_eV_per_atom": 4.79, "band_gap_eV": 2.83, "gap_is_direct": false, "least_direct_gap_eV": 2.92, "density_g_per_cm3": 7.64, "volume_Å3_per_atom": 14.24, "magnetic_order": "none", "formation_energy_with_spin_orbit_eV_per_atom": -1.758, "band_gap_with_spin_orbit_eV": 2.65, "least_direct_gap_with_spin_orbit_eV": 2.74, "dimensions_of_bonding": 3, "is_polar": true, "nearest_neighbours_Å": {"V–O": 1.64, "Bi–O": 2.19}, "neighbours": {"Bi1": "8 O (5 at 2.22 to 2.46 and 3 at 2.84 to 2.98 Å)", "Bi2": "6 O (4 at 2.19 to 2.32 and 2 at 2.74 to 2.96 Å) [1 more O at 3.06 Å]", "V1 and V2": "4 O at 1.64 to 1.83 Å [VO₄, with angles of 101 to 125°]", "O1 and O3": "1 V at 1.64 to 1.65 Å and 2 Bi at 2.84 to 2.98 Å", "O2": "2 V at 1.81 and 1.83 Å (135° apart)", "O4 and O7": "1 V at 1.71 to 1.72 Å and 2 Bi (1 at 2.28 to 2.36 and 1 at 2.74 to 2.96 Å)", "O5": "4 Bi at 2.22 to 2.46 Å", "O6": "4 Bi (3 at 2.19 to 2.33 and 1 at 2.84 Å)"}, "shortest_distances_of_other_pairs_Å": {"V–V": 3.37, "Bi–Bi": 3.61, "Bi–V": 3.71}, "lowest_mixture_of_other_formulas": [{"formula": "BiVO4", "space_group": "I4_1/a", "share_of_atoms": 0.642, "formation_energy_eV_per_atom": -2.116, "structure_is_from": "the Materials Project"}, {"formula": "Bi24V2O41", "space_group": "P222", "share_of_atoms": 0.358, "formation_energy_eV_per_atom": -1.446, "structure_is_from": "the Materials Project"}], "energy_above_that_mixture_meV_per_atom": 7, "lower_form_from_a_second_start": {"space_group": "P-1", "cell": {"a": 5.665, "b": 5.676, "c": 8.168, "alpha": 86.84, "beta": 72.41, "gamma": 85.65}, "sites": [["Bi", "2i", 0.0848, 0.2616, 0.3461], ["Bi", "2i", 0.4687, 0.2509, 0.6643], ["V", "2i", 0.2473, 0.7717, 0.9736], ["O", "1a", 0, 0, 0], ["O", "2i", 0.1949, 0.5623, 0.8563], ["O", "2i", 0.237, 0.9832, 0.5062], ["O", "2i", 0.2574, 0.4877, 0.4878], ["O", "2i", 0.2708, 0.6617, 0.1677], ["O", "2i", 0.4877, 0.1141, 0.1515]]}}, "structure": {"cell": {"a": 5.679, "b": 15.155, "c": 5.63, "beta": 92.2}, "sites": [["Bi", "4b", 0, 0.1612, 0], ["Bi", "4b", 0.0707, 0.3237, 0.4774], ["V", "2a", 0.0725, 0, 0.5127], ["V", "2a", 0.5022, 0, 0.9422], ["O", "2a", 0.2795, 0, 0.1187], ["O", "2a", 0.3732, 0, 0.6434], ["O", "2a", 0.9185, 0, 0.7547], ["O", "4b", 0.132, 0.3988, 0.9979], ["O", "4b", 0.3007, 0.2471, 0.2247], ["O", "4b", 0.3203, 0.2502, 0.7071], ["O", "4b", 0.4915, 0.4024, 0.3818]], "relaxed_in": "r²SCAN", "before_relaxation": {"source": "a calculated one from the Materials Project", "space_group": "P1", "cell": {"a": 5.576, "b": 5.654, "c": 8.063, "alpha": 69.58, "beta": 89.13, "gamma": 88.59}, "sites": [["Bi", "1a", 0, 0, 0], ["Bi", "1a", 0.0022, 0.6727, 0.6502], ["Bi", "1a", 0.4769, 0.4446, 0.9771], ["Bi", "1a", 0.486, 0.0941, 0.6746], ["V", "1a", 0.5165, 0.7718, 0.3226], ["V", "1a", 0.9535, 0.3415, 0.3261], ["O", "1a", 0.02, 0.315, 0.1228], ["O", "1a", 0.137, 0.5664, 0.3303], ["O", "1a", 0.2299, 0.7885, 0.8329], ["O", "1a", 0.2307, 0.2985, 0.8151], ["O", "1a", 0.3909, 0.9534, 0.124], ["O", "1a", 0.3922, 0.766, 0.521], ["O", "1a", 0.6513, 0.4698, 0.3232], ["O", "1a", 0.7176, 0.7752, 0.8289], ["O", "1a", 0.7189, 0.2791, 0.8241], ["O", "1a", 0.7673, 0.9276, 0.3182], ["O", "1a", 0.9998, 0.1099, 0.5305]]}}, "notes_on_the_results": {"notes": ["The crystal's relaxation began in space group P1 with 17 atoms in the primitive cell, and ended within 0.03 Å of the higher symmetry of space group Cm.", "Through its 8 O, Bi1 shares a face with 1 Bi, edges with 5 Bi, and corners with 3 Bi and 4 V. Through its 6 O, Bi2 shares a face with 1 Bi, edges with 4 Bi, and corners with 3 Bi (Bi–O–Bi 112 to 122°) and 2 V. Through its 4 O, each V shares corners with 6 Bi and 1 V (V–O–V 135°).", "Started from a learned potential's guess instead, DFT relaxes the crystal into another form, with space group P-1 and 14.68 Å³ per atom, which is 6 meV per atom lower.", "Neighbours in that form: Bi1 and Bi2 have 7 O at 2.22 to 2.73 Å. V has 4 O at 1.66 to 1.81 Å [VO₄ tetrahedron, angles 104 to 113°]. O1 has 2 V at 1.81 Å (180° apart). O2 and O6 have 1 V at 1.66 to 1.69 Å and 2 Bi at 2.47 to 2.72 Å. O3 has 4 Bi (3 at 2.22 to 2.36 and 1 at 2.69 Å). O4 has 4 Bi at 2.23 to 2.43 Å. O5 has 1 V at 1.71 Å and 2 Bi at 2.39 and 2.73 Å. The shortest V–V distance is 3.61 Å, Bi–V 3.63 Å and Bi–Bi 3.67 Å.", "The other values and the later notes are of the crystal, and not of that form.", "Such an estimate is often off by about 10 meV per atom. The estimate rests on a structure that a learned potential relaxed, and DFT didn't.", "Another structure of this formula, one from the Materials Project in space group P2_1/c, lies 11 meV per atom below the crystal. That structure has a formation energy of −1.881 eV per atom and 14.4 Å³ per atom, and is listed with 34 atoms in its primitive cell. On its own mesh of k-points, that structure's gap is 2.7 eV in r²SCAN.", "No moments survive from a start with parallel spins.", "The band gap is indirect, from Γ to a point near k = (0, 0.63, 0). At their nearest, the two edges' k-points lie 0.26 Å⁻¹ apart. The least direct gap lies at a point near k = (0, 0.17, 0). Here k is in the reciprocal axes of the conventional cell.", "Without spin–orbit coupling, a wide gap in r²SCAN of an oxide of Bi is typically within about 10% of the measured edge of absorption."]}, "run_times": {"relaxation_and_ground_state": ["The learned potential PET-OMat, first guess at the structure, which DFT may not use (17 atoms): 15 s on 4 vCPUs (AMD EPYC).", "r²SCAN single point, 2 runs (17 atoms, 48 k-points, spin-polarised): 17 to 22 s each on 16 vCPUs (AMD EPYC).", "r²SCAN single point (17 atoms, 32 k-points): 19 s on 4 vCPUs (AMD EPYC).", "r²SCAN relaxation, 5 runs (17 atoms): from 19 s (32 k-points, 7 steps) to 35 s (48 k-points, 11 steps) on 16 vCPUs (AMD EPYC), summing to 2.2 min.", "r²SCAN single point with band energies, 3 runs (17 atoms, 48 k-points): from 9 s (bands at 30 k-points) to 30 s (bands at 155 k-points) on 16 vCPUs (AMD EPYC), summing to 49 s.", "r²SCAN+SOC single point with band energies, 2 runs (17 atoms, 32 k-points): 27 s (with a search for the band edges over many further k-points) and 31 s (bands at 16 k-points) on 16 vCPUs (AMD EPYC).", "Together these used 77 vCPU-minutes."]}}